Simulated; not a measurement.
{"formula": "Ti3VRu2", "space_group": "P4/mmm", "property": "magnetocrystalline anisotropy and orbital moments", "method": {"name": "r²SCAN with spin–orbit coupling, in the projected form, by second variation, summed by tetrahedra", "program": "dft", "known_error": "On 20 ferromagnetic metals in our tests, given their measured structures and orders, it had the measured easy direction for 16 and the anisotropy constant within a factor of two for 10, but another order can reverse its sign. r²SCAN has no unique form for spins that can tilt. On 60 random magnets with small cells, in the DFT code but with smearing, older PAW data and coarser k-meshes, the spin–orbit part in its multicollinear form, which we trust less, differed from the projected form's by a median of 21%, and had the other sign for 6. In the projected form, second variation came within 10% of self-consistent runs for 56 of the 58 of those that had both."}, "notes": ["In the calculated order, spins are opposed in all of the V–V pairs at 3.09 Å and in none at 4.37 Å. The real crystal's pattern can be another.", "The anisotropy is for 0 K, and includes the dipolar energy. We haven't tested the orbital moments against measurements.", "The remaining notes are on the crystal's structure and ground state.", "r²SCAN can give a metal moments that are too large, or that the real one lacks, and can choose the wrong order."], "structure": {"cell": {"a": 3.088, "c": 9.367}, "sites": [["Ti", "1a", 0, 0, 0], ["Ti", "2g", 0, 0, 0.3245], ["V", "1d", 0.5, 0.5, 0.5], ["Ru", "2h", 0.5, 0.5, 0.1641]], "relaxed_in": "r²SCAN", "starting_structure": "a calculated one from the Alexandria database"}, "values": {"anisotropy_constant_MJ_per_m3": 0.12, "anisotropy_energy_meV_per_magnetic_atom": 0.067, "easy_axis": "c", "direction_is_clear_of_the_k_point_error": true, "orbital_moments_μB": {"spins along c": {"V": -0.023}, "spins along a": {"V": -0.02}}}, "ground_state": {"method": "r²SCAN", "program": "dft", "energy_above_hull_meV_per_atom": 0, "magnetic_order": "antiferromagnetic"}, "notes_on_the_results": {"notes": ["Spin–orbit coupling is added to the collinear state by second variation. In r²SCAN the spin moments within atomic spheres are V ±2.05 μB.", "The easy axis is c. Spins at right angles to it, along a, cost 0.067 meV per magnetic atom more, so K = 0.121 MJ/m³, to within about 0.009 from the k-points and how they are summed.", "In meV per magnetic atom, the energy along a less that along c is made of +0.0371 from spin–orbit coupling in second variation with smearing, +0.0071 from removing the smearing and +0.0230 from the dipolar fields between the atoms (without a sample's shape). Half the change in each element's spin–orbit energy is Ti +0.0072, V +0.0075, Ru +0.0212. That splits what two elements cause together equally between them, and would add up to the first part if second order were exact.", "Orbital moments are means over a site's atoms, projected on orthogonalised (Löwdin) atomic orbitals, in second variation, and positive where parallel to the atom's spin.", "The dipolar part is summed over the spin density of the run without spin–orbit coupling. It leaves out each atom's field on itself, taking an atom to be all the points that lie nearest to it.", "In its projected form, r²SCAN sees the spin density only along the direction that is being tested, so a tilt of the spins away from that direction has no exchange field.", "The finest k-mesh has 1,728 points. The directions' energies are summed on it by tetrahedra, which have no smearing but converge more slowly with the k-mesh. The density, the spin and orbital moments and the elements' shares have a Gaussian smearing of 0.1 eV. The PAW data and the cutoff, of 495 eV, are the defaults of the DFT code."]}, "run_times": {"this_property": ["r²SCAN single point (12 atoms, 216 k-points, spin-polarised): 62 s on 4 vCPUs (Intel Xeon).", "NumPy and SciPy, dipolar sum over the spin density: 37 s on 4 vCPUs (Intel Xeon).", "r²SCAN single point with force-theorem magnetic anisotropy, continued from the converged state (12 atoms, 216 k-points, 1,728-point k-mesh for the non-self-consistent bands, spin-polarised): 15 min on 4 vCPUs (Intel Xeon).", "Together these used 67 vCPU-minutes."]}}